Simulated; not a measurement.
{"formula": "Ba3Sc2H2O5", "space_group": "I4/mmm", "property": "lattice thermal conductivity", "of": {"temperature_K": 600}, "method": {"name": "the phonons' Boltzmann equation with three-phonon, four-phonon and isotope scattering, and wave-like tunnelling between branches, on forces from r²SCAN", "program": "The DFT code, phono3py 4.13 and FourPhonon 1.3, with our own scripts for the force constants", "known_error": "In our test of r²SCAN near 300 K on 7 crystals with such strongly damped phonons, it was typically a factor of 1.4 from the measured value, and mostly too low. None of those was a metal or a magnet, or held hydrogen."}, "notes": ["The crystal is taken as perfectly ordered, and any mixing of its elements on one kind of site, as in a solid solution, would usually lower the conductivity, and greatly if their masses differ widely.", "The conductivity is a mean over directions, for the perfect lattice as it is at 0 K, whether or not that survives to this temperature.", "The force constants were fitted to the forces in 76 randomly displaced supercells, with Born charges found by perturbation theory with r²SCAN.", "The strongest bonds set the cubic forces' share, which says little of a loosely held atom.", "The carriers' medians are weighted by the heat that each mode carries, and that of the free path needn't be the product of the other two. These medians follow whichever modes still carry the heat, so more scattering can raise them.", "The carriers' speed along a direction is only its part that way, and the figures that name no direction are of the mean.", "Branches are counted from the lowest at each wavevector.", "The phonons' mesh has 726 wavevectors, and a listed mode's share of the heat is that of all its equivalent wavevectors together. The modes nearest Γ also stand for the longer waves that the mesh misses, so their shares, and those of the lowest frequencies, depend on the mesh. The four-phonon rates are sampled at random, so the lifetime and share of a mode that is scattered mostly that way can be far off.", "Tunnelling between branches is in the conductivity, and is left out of the shares of the heat and of the medians.", "Hydrogen's zero-point motion is large, and its effect on the force constants is left out. In our test, r²SCAN gave LiH 1.5 times its measured conductivity, and NaH 3 times a pressed pellet's.", "An element's sites are numbered in the order in which the structure lists them.", "Wavevectors q are in the reciprocal axes of the conventional cell.", "The remaining notes are on the crystal's structure and ground state.", "The gap in r²SCAN is typically 20 to 30% too narrow, by our tests."], "caution": "Some of these results are doubtful; see the notes after them.", "structure": {"cell": {"a": 4.161, "c": 22.528}, "sites": [["Ba", "2a", 0, 0, 0], ["Ba", "4e", 0, 0, 0.1728], ["Sc", "4e", 0, 0, 0.4113], ["O", "2b", 0, 0, 0.5], ["O", "8g", 0, 0.5, 0.0997], ["H", "4e", 0, 0, 0.3022]], "relaxed_in": "r²SCAN", "starting_structure": "a calculated one, made by putting other elements into a structure from the Materials Project or the Crystallography Open Database and relaxing it with the learned potential PET-OMat"}, "values": {"conductivity_W_per_m_K": 3.0, "conductivity_by_axis_W_per_m_K": {"a": 3.7, "b": 3.7, "c": 1.6}, "isotopically_pure_conductivity_W_per_m_K": 3.0, "conductivity_in_100_nm_grains_W_per_m_K": 2.2, "conductivity_by_axis_within_one_100_nm_grain_W_per_m_K": {"a": 2.9, "b": 2.9, "c": 0.98}, "frequency_below_which_heat_is_carried_in_100_nm_grains_cm-1": {"50%": 62, "90%": 331}, "percent_of_heat_by_the_lowest_three_branches_in_100_nm_grains": 54, "lattice_thermal_diffusivity_mm2_per_s": 1.3, "isochoric_heat_capacity_MJ_per_m3_K": 2.37, "heat_carriers": {"median_free_path_nm": 30, "median_speed_km_per_s": 2.6, "median_lifetime_ps": 9.3, "percent_of_heat_capacity_that_carries_half_the_heat": 0.58}, "heat_carriers_along_the_best_direction": {"median_speed_km_per_s": 2.6, "median_lifetime_ps": 7.7, "percent_of_heat_capacity_that_carries_half_the_heat": 0.45}, "heat_carriers_along_the_worst_direction": {"median_speed_km_per_s": 2.2, "median_lifetime_ps": 35, "percent_of_heat_capacity_that_carries_half_the_heat": 0.02}, "frequency_below_which_heat_is_carried_cm-1": {"50%": 48, "90%": 306}, "percent_of_heat_by_frequency_cm-1": {"0 to 50": 51, "50 to 100": 23, "100 to 150": 4, "150 to 200": 2, "200 to 250": 4, "250 to 300": 5, "300 to 350": 6, "350 to 400": 2, "over 400": 3}, "percent_of_heat_by_branch": {"1": 23, "2": 22, "3": 22, "4": 2, "5": 2, "6": 1, "7 to 36": 29}, "modes_that_carry_the_most_heat": [{"branch": 3, "at": "q = (1/11, 0, 1/3)", "equivalent_wavevectors": 8, "frequency_cm-1": 43, "speed_km_per_s": 4.7, "lifetime_ps": 17, "percent_of_heat": 5.7}, {"branch": 3, "at": "q = (1/11, 0, 0)", "equivalent_wavevectors": 4, "frequency_cm-1": 41, "speed_km_per_s": 5.2, "lifetime_ps": 18, "percent_of_heat": 4.8}, {"branch": 2, "at": "q = (1/11, 0, 1/3)", "equivalent_wavevectors": 8, "frequency_cm-1": 30, "speed_km_per_s": 3.5, "lifetime_ps": 22, "percent_of_heat": 3.9}, {"branch": 1, "at": "q = (1/11, 0, 0)", "equivalent_wavevectors": 4, "frequency_cm-1": 18, "speed_km_per_s": 2.7, "lifetime_ps": 53, "percent_of_heat": 3.6}, {"branch": 1, "at": "q = (0, 0, 1/3)", "equivalent_wavevectors": 2, "frequency_cm-1": 12, "speed_km_per_s": 2.2, "lifetime_ps": 240, "percent_of_heat": 3.3}, {"branch": 2, "at": "q = (0, 0, 1/3)", "equivalent_wavevectors": 2, "frequency_cm-1": 12, "speed_km_per_s": 2.2, "lifetime_ps": 240, "percent_of_heat": 3.3}, {"branch": 2, "at": "q = (1/11, 0, 0)", "equivalent_wavevectors": 4, "frequency_cm-1": 28, "speed_km_per_s": 3.6, "lifetime_ps": 20, "percent_of_heat": 2.5}, {"branch": 3, "at": "q = (1/11, 1/11, 1/3)", "equivalent_wavevectors": 8, "frequency_cm-1": 61, "speed_km_per_s": 4.7, "lifetime_ps": 7.7, "percent_of_heat": 2.4}], "heat_capacity_weighted_anharmonic_linewidth_percent_of_frequency": 5.8, "cubic_forces_at_classical_thermal_displacements_percent_of_harmonic": 20, "four_phonon_percent_of_heat_carrying_phonons_scattering": 17, "tunnelling_percent_of_conductivity": 15}, "ground_state": {"method": "r²SCAN", "program": "dft", "energy_above_hull_meV_per_atom": 0, "magnetic_order": "none"}, "notes_on_the_results": {"notes": ["The conductivity would be 20% higher without four-phonon scattering, and unchanged in the relaxation-time approximation.", "Our own correction for the longest sound waves, which phono3py's mesh samples poorly, gives 12% of the conductivity.", "The grains' walls are taken to scatter every phonon. The conductivity in grains includes 0.45 W/(m K) of tunnelling, which was calculated again with the walls' scattering added to the modes' widths. The values by axis within one grain include tunnelling.", "Tunnelling isn't calculated again for the mean values without four-phonon scattering and with one isotope of each element, but is held at 0.45 W/(m K).", "By the fitted force constants, the lowest optical mode at Γ is 63 cm⁻¹, moving the atoms mostly perpendicular to c, with 81% of its kinetic energy on Ba (81% on Ba2); and the lowest mode of the waves that double the cell, at the zone-boundary point q = (0, 0, 1), is 25 cm⁻¹, moving the atoms mostly perpendicular to c, with 70% of its kinetic energy on Ba (42% on Ba2 and 29% on Ba1), 16% on Sc and 14% on O (11% on O2). Under 40 cm⁻¹ the fit can be off by tens of cm⁻¹, and can hide a weak instability. A mode can be low because its atoms are heavy, so these shares needn't show which atom is held most loosely.", "At 600 K its phonons are strongly damped. Heat then also shifts their frequencies, which is left out, and can change the value by a third or more.", "A separate calculation of its harmonic spectrum, by frozen waves, found no imaginary mode at its own wavevectors."]}, "run_times": {"this_property": ["Drawing of randomly displaced supercells: 1 s on 4 vCPUs (Intel Xeon).", "r²SCAN single point, 40 runs: from 7 s (48 atoms, 3 k-points) to 13 s (36 atoms, 12 k-points) on 4 vCPUs (AMD EPYC), summing to 6.9 min.", "r²SCAN single point, 40 runs: from 4 s (48 atoms, 2×2×2 k-mesh) to 21 s (60 atoms, 6 k-points) on 16 vCPUs, summing to 7.0 min.", "r²SCAN DFPT permittivity and Born charges with their ground state (12 atoms, 49 k-points, further k-points of its own for the field's response): 13 s on 4 vCPUs (AMD EPYC).", "phono3py and FourPhonon, phonon Boltzmann transport with three-phonon scattering and randomly sampled four-phonon processes, after a fit of force constants to given forces (12 atoms, 726 three-phonon q-points): 4.1 min on 16 vCPUs (Intel Xeon).", "Together these used 3.4 vCPU-hours."]}}